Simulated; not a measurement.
{"formula": "Sr3Pt3In", "space_group": "C2/m", "property": "electric field gradients and quadrupole couplings", "method": {"name": "r²SCAN", "program": "dft", "known_error": "These runs use's own PAW data, which differ from the ground state's."}, "notes": ["The gradients are for atoms at rest. Vzz is the tensor's principal value of largest size. A coupling is the size of eQVzz/h, for the isotope's tabulated quadrupole moment Q (Stone, IAEA, INDC(NDS)-0833, 2021). A site's number counts its element's sites in the structure's order.", "Spin–orbit coupling is left out, which can move the gradients at and beside Pt and In. In our tests it moved some heavy elements' by next to nothing, and Bi's in Bi₂Se₃ by over half."], "caution": "Some of these results are doubtful; see the notes after them.", "values": {"sites": {"Sr1": {"Vzz_1e21_V_per_m2": 7.48, "asymmetry": 0.51, "isotope": "87Sr", "quadrupole_coupling_size_MHz": 55.1, "highest_NQR_line_MHz": 9.0}, "Sr2": {"Vzz_1e21_V_per_m2": -2.64, "asymmetry": 0.54, "isotope": "87Sr", "quadrupole_coupling_size_MHz": 19.5, "highest_NQR_line_MHz": 3.17}, "Sr3": {"Vzz_1e21_V_per_m2": 2.14, "asymmetry": 0.26, "isotope": "87Sr", "quadrupole_coupling_size_MHz": 15.8, "highest_NQR_line_MHz": 2.62}, "Pt1": {"Vzz_1e21_V_per_m2": -19.6, "asymmetry": 0.75, "Vzz_axis": "towards a neighbouring Pt"}, "Pt2": {"Vzz_1e21_V_per_m2": 19.8, "asymmetry": 0.3, "Vzz_axis": "along b"}, "Pt3": {"Vzz_1e21_V_per_m2": 18.2, "asymmetry": 0.64, "Vzz_axis": "along b"}, "In": {"Vzz_1e21_V_per_m2": 4.2, "asymmetry": 0.36, "isotope": "115In", "quadrupole_coupling_size_MHz": 78.5, "highest_NQR_line_MHz": 12.9}}}, "structure": {"cell": {"a": 11.695, "b": 4.436, "c": 15.128, "beta": 110.98}, "sites": [["Sr", "4i", 0.0124, 0, 0.3737], ["Sr", "4i", 0.1051, 0, 0.9258], ["Sr", "4i", 0.2377, 0, 0.2224], ["Pt", "4i", 0.3771, 0, 0.4591], ["Pt", "4i", 0.3925, 0, 0.9229], ["Pt", "4i", 0.4549, 0, 0.7651], ["In", "4i", 0.2655, 0, 0.5928]], "relaxed_in": "r²SCAN", "starting_structure": "a calculated one from the Alexandria database"}, "ground_state": {"method": "r²SCAN", "program": "dft", "energy_above_hull_meV_per_atom": 53, "magnetic_order": "none"}, "notes_on_the_results": {"notes": ["By Löwdin's projections in the DFT code, Pt1's d orbitals hold 9.13 electrons, and dxy + dx²−y² − (dxz + dyz)/2 − dz² is +0.04, with z along the axis of Vzz; Pt2's d orbitals hold 9.20 electrons, and dxy + dx²−y² − (dxz + dyz)/2 − dz² is −0.04, with z along the axis of Vzz; Pt3's d orbitals hold 9.20 electrons, and dxy + dx²−y² − (dxz + dyz)/2 − dz² is −0.06, with z along the axis of Vzz. These counts move charge from anions to cations, so they compare only between sites with like neighbours, and to about 0.03 electron. A positive imbalance makes Vzz more positive, but uneven p orbitals, which aren't counted, often outweigh it.", "The gradient at Pt1, Pt2 and Pt3 is what is left of large parts that cancel.", "At Sr1, Sr2, Sr3 and In, a coarser mesh of k-points may change the gradient by up to a quarter, or by 0.04 × 10²¹ V/m² where it is small.", "We haven't compared a gradient at Pt1, Pt2 and Pt3 with measurement, so the known error doesn't cover it."]}, "run_times": {"this_property": ["r²SCAN single point with electric field gradients (14 atoms, 576 k-points): 84 s on 16 vCPUs (Intel Xeon).", "r²SCAN single point with electric field gradients on a coarser k-mesh as a check (14 atoms, 288 k-points): 1.9 min on 4 vCPUs (Intel Xeon).", "r²SCAN single point (14 atoms, 288 k-points): 39 s on 16 vCPUs (AMD EPYC).", "Together these used 40 vCPU-minutes."]}}